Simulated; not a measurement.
{"formula": "FePtCu2", "space_group": "I4/mmm", "property": "band gap", "method": {"name": "HSE06, without phonons or spin–orbit coupling", "program": "dft", "known_error": "In our tests HSE06 closed several narrow gaps, of up to 0.3 eV, and an optical one of 0.75 eV. A zero can also be false where the real crystal has a lower symmetry."}, "notes": ["The remaining notes are on the crystal's structure and ground state.", "r²SCAN puts the magnetic metals Cr, Fe and Co too low in energy beside many of their compounds, so one that has been made can seem unstable, most of all where that element is among its competing phases.", "r²SCAN can give a metal moments that are too large, or that the real one lacks, and can choose the wrong order."], "structure": {"cell": {"a": 3.668, "c": 7.609}, "sites": [["Fe", "2a", 0, 0, 0], ["Pt", "2b", 0, 0, 0.5], ["Cu", "4d", 0, 0.5, 0.25]], "relaxed_in": "r²SCAN", "starting_structure": "a calculated one from the Alexandria database"}, "values": {"band_gap_eV": 0.0}, "ground_state": {"method": "r²SCAN", "program": "dft", "energy_above_hull_meV_per_atom": 54, "band_gap_eV": 0.0, "band_gap_with_spin_orbit_eV": 0.0, "magnetic_order": "ferromagnetic"}, "notes_on_the_results": {"notes": ["Neither spin has a gap at the Fermi level in HSE06."]}, "run_times": {"this_property": ["HSE06 single point with band energies (4 atoms, 432 k-points, bands at 8 k-points, spin-polarised): 11 s on 16 vCPUs (AMD EPYC).", "HSE06 single point (4 atoms, 432 k-points, spin-polarised): 28 s on 16 vCPUs (Intel Xeon).", "Together these used 10 vCPU-minutes."]}}